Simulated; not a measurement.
{"formula": "BaCe2O4", "space_group": "Pnma", "property": "orbital make-up of the electronic states", "method": {"name": "r²SCAN+U (U = 1 eV on Ce), with Löwdin's projections of the states", "program": "dft", "known_error": "We haven't tested it with a U on an f shell, and without a U another choice of orbitals often changes a share by 10 to 60% of itself, and typically moves a centre by 0.1 eV, or by 0.3 for an early metal's d and 0.7 for a metal's p."}, "notes": ["The DFT code projects the states on free atoms' orbitals, made orthogonal by Löwdin's method, and our own script averages over energy, so counts and shares are approximate.", "A shell's centre is the mean energy of the middle 80% of its filled states, over all its element's atoms, and its marks are the means around their 10% and 90% points. Its count includes its share of the bonds, so a formally empty shell has one too.", "What a shell has below the lowest energy that is counted, as in the 2s bands of N, O and F, is left out, so its count can be short.", "Energies are from the valence-band top, and states are counted down to −12 eV, or −17 for Ba 5p. A shell may have gaps between its marks, so its centre is a mean and needn't be a level. Weight in a distant band can pull a mark far out, and the centre too.", "The U lowers the filled states of the shell that it acts on and raises the empty ones, so these figures depend on its size.", "The shares of the highest filled and the lowest empty state are means over any states that are degenerate with them. Those within 0.3 eV can differ, since a flatter band nearby can outweigh that state.", "The rest of the states lies in shells that aren't named, such as most elements' outer s, or in no orbital, as between the atoms. Most metals' empty p shells aren't projected on, so their neighbours' counts and shares take in part of that weight.", "The empty d shell of Ba is projected on for the shares, and not for the counts.", "The d shells of Ba and Ce are wide enough to take in part of the neighbours' states, so their weight in the filled states can be too high.", "These states are calculated without spin–orbit coupling, which would split Ba 5p and Ce 4f.", "The remaining notes are on the crystal's structure and ground state.", "In our tests on UO₂, CeO₂ and CeF₃, the gap in r²SCAN+U was about 1 to 3 eV too narrow (against the measured gaps in Chen and Kaltsoyannis, J. Phys. Chem. C 126, 11426, 2022; Lukens et al., Chemical Science, 2023; and Itoh et al., Journal of Luminescence, 2009).", "r²SCAN+U can choose the wrong magnetic order, or give one to a crystal that really has none."], "caution": "The crystal's structure or ground state is in some doubt; see the notes after the results.", "values": {"filled_shells": {"Ba 5p": {"electrons_per_atom": 5.8, "centre_eV": -13.86, "lower_mark_eV": -14.1, "upper_mark_eV": -13.2}, "Ce 5d": {"electrons_per_atom": 1.2, "centre_eV": -4.67, "lower_mark_eV": -5.2, "upper_mark_eV": -3.8}, "Ce 4f": {"electrons_per_atom": 1.2, "centre_eV": -0.59, "lower_mark_eV": -3.7, "upper_mark_eV": 0.0}, "O 2p": {"electrons_per_atom": 4.9, "centre_eV": -4.15, "lower_mark_eV": -5.1, "upper_mark_eV": -3.3}}, "shares_within_0.3_eV_of_the_valence_band_top_percent": {"Ce 4f": 98, "Ce 5d": 1, "O 2p": 1, "Ba 5d": 1}, "shares_within_0.3_eV_of_the_conduction_band_bottom_percent": {"Ba 5d": 46, "Ce 5d": 37, "Ce 4f": 7, "O 2p": 7, "the rest": 3}, "shares_of_the_highest_filled_state_percent": {"Ce 4f": 99}, "shares_of_the_lowest_empty_state_percent": {"Ba 5d": 48, "Ce 5d": 37, "O 2p": 7, "Ce 4f": 5, "the rest": 3}, "other_spins_edge_below_the_valence_band_top_eV": 3.04, "other_spins_edge_above_the_conduction_band_bottom_eV": 0.14, "top_and_bottom_have_opposite_spins": false}, "structure": {"cell": {"a": 10.675, "b": 3.645, "c": 12.57}, "sites": [["Ba", "4c", 0.249, 0.25, 0.1472], ["Ce", "4c", 0.0766, 0.25, 0.8878], ["Ce", "4c", 0.0795, 0.25, 0.3874], ["O", "4c", 0.0706, 0.25, 0.5765], ["O", "4c", 0.2878, 0.25, 0.8256], ["O", "4c", 0.3768, 0.25, 0.5181], ["O", "4c", 0.4857, 0.25, 0.2834]], "relaxed_in": "r²SCAN+U (U = 1 eV on Ce)", "starting_structure": "a calculated one from the Materials Project"}, "ground_state": {"method": "r²SCAN+U", "program": "dft", "energy_above_hull_meV_per_atom": 0, "magnetic_order": "ferromagnetic", "kind_of_order_is_decided_in_this_method": false}, "notes_on_the_results": {"notes": ["The highest energy at which Ba 5p holds most of the states is −13.32 eV, and the next band begins 7.80 eV above that.", "The remaining notes are on the crystal's structure and ground state.", "Learned potentials relaxed some other structures of this formula and put them higher, and DFT didn't calculate them, so one may still be lower.", "The magnetic order is undecided, since the lowest states are too close to rank with confidence.", "The gap depends on the order: in r²SCAN+U and on the same k-points, another state, with opposed spins and no net moment, has a gap that is 0.12 eV wider.", "The electrons with a U may settle in several states, and this is the lowest that a search found in this cell."]}, "run_times": {"this_property": ["r²SCAN+U single point with density of states, 2 runs (28 atoms, 72 k-points, 450-point k-mesh for the density of states, spin-polarised): 2.6 to 3.4 min each on 16 vCPUs (AMD EPYC).", "Of these, the runs added for the analysis of the shells (methods run: r²SCAN+U) used 54 vCPU-minutes.", "Of these, the runs added for the analysis of the band edges (methods run: r²SCAN+U) used 42 vCPU-minutes.", "A calculation may also rest on runs that weren't added for it."]}}